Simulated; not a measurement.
{"material": "amorphous SiO₂/largely crystalline HfO₂ with an oxide layer of 75% Sn and 25% Nd", "family": "dipole layers between amorphous silica and largely crystalline hafnia", "design": {"dopant": "Sn", "codopant": "Nd", "share": 25}, "added_cations_1e14_per_cm2": {"Nd": 1.81, "Sn": 5.44}, "method": "Learned potentials made this structure. NEP89 quenched the two films, and PET-MAD relaxed them, and then, with every mass set to 25 u, melted the middle of the stack at 5000 K, held it at 3200 K for 4.5 ps, cooled it to 1400 K in 9 ps and then to 100 K, and relaxed it. r²SCAN in our DFT code at 500 eV (PAW, Γ point, dipole correction) then relaxed it for up to 12 steps, towards 0.12 eV/Å. Atoms tagged 0 stayed where the potentials put them, and those tagged 2 moved as one body. The undoped stacks' and crystalline oxides' values were calculated beforehand in our DFT code, with the same PAW files. A threshold shift is the vacuum step of a blank, which is the same stack with a layer of HfO₂, less this stack's. The learned potential is poor for open 4f shells, so it melted La in place of Nd, and only the DFT relaxation tells the two apart. There Nd is trivalent, with its 4f electrons held in the core, so their levels are left out of the gap.", "check_against_measurements": "This method missed its check: for six elements, differences between mean shifts were 0.32 V off, where 0.25 was allowed and predicting no change gives 0.44. That supports a large change's direction, and not its size. The other quantities are unchecked. No measured shift was compared for Nd. No measured shift was compared for Sn.", "limits": "There is no silicon channel, gate metal or fixed charge, and the layer was put at the interface by hand. The potentials have no explicit long-range electrostatics. PET-MAD's energies favour large dipoles more than r²SCAN's do, so it probably exaggerates differences between layers. The slab's free faces can set its gap. The melt's height is fixed by an assumed volume for each oxide, which the added thickness mostly repeats.", "note": "This is one small glass. Its step scatters from glass to glass by 0.6 to 1.2 V, depending on the layer, so only the mean of many is a prediction. A state's shares are as our DFT code divides it among the atoms, and another division would give other shares.", "caution": "Some of these results are doubtful; see the notes after them.", "zero_of_the_shifts": "The blank only adds HfO₂ to HfO₂, which should shift nothing, yet its vacuum step lies 0.26 ± 0.05 V from that of the stack with no layer, for an unknown cause. So the zero of these shifts is unsure by about that much, and those from the blank were mostly more negative than the measured ones. This layer's mean shift is negative from the blank and positive from the stack with no layer, so the calculation doesn't show which way it moves a threshold.", "threshold_shift_of_all_cells_V": {"mean": -0.174, "standard_error": 0.07, "cells": 122, "mean_from_the_stack_with_no_layer": 0.072}, "r2SCAN": {"vacuum_step_hafnia_less_silica_eV": -0.238, "slab_gap_eV": 2.312, "highest_filled_state_shares": {"Si": 0.0, "O": 0.96, "Hf": 0.04, "Sn": 0.0, "Nd": 0.0}, "lowest_empty_state_shares": {"Si": 0.03, "O": 0.59, "Hf": 0.03, "Sn": 0.34, "Nd": 0.01}, "threshold_shift_V": -1.603, "largest_force_left_eV_per_angstrom": 0.091, "dopants": {"Nd": {"effective_coordination_number": 6.15, "oxygen_bond_angstrom": 2.458, "share_of_its_oxygens_on_Si": 0.62, "share_of_its_oxygens_on_Hf": 0.23}, "Sn": {"effective_coordination_number": 4.97, "oxygen_bond_angstrom": 2.026, "share_of_its_oxygens_on_Si": 0.28, "share_of_its_oxygens_on_Hf": 0.6}}, "Si_O_Si_bridges": 42, "oxygens_on_one_Si": 12, "O_O_bonds": 0}, "structure_from_the_learned_potentials": {"cell_angstrom": [10.5, 10.5, 29.0], "elements": "Si O O O O Si Si O O O Si O Si O O Si Si O Si Si O O O O O O O Si O O Si O O O O O O O Si O Si Si O O Si O Si O O O O Si O O O O Si O O O Si O O Si O O Si O O Si Si Si O O O O Hf O O Hf Hf O O O O O Hf O O O O O Hf O O O Hf O O O O O O Hf O O Hf Hf Hf O O O O O Hf O O Hf Hf Hf O O Hf O O Hf O O O O Hf Hf O O Hf O Hf O Hf Hf O Hf Hf O O O Sn Sn O Sn O O Nd O Sn O O O O O O O O Nd Sn Sn O", "tags": "11111010010010001101010101001101001111001001101010010010000111100101101111211121121112111212112221221111212212122111111222222121212211222212222211111111111111111111111", "positions_angstrom": [[0.673, 2.214, 16.007], [5.507, 7.17, 11.36], [3.027, 8.508, 10.7], [1.077, 7.712, 13.867], [4.756, 0.604, 18.082], [1.683, 9.349, 5.724], [9.246, 6.616, 9.49], [3.358, 4.165, 8.32], [4.925, 0.256, 5.481], [8.204, 7.431, 10.474], [9.61, 0.079, 5.908], [5.833, 0.377, 7.948], [4.814, 1.992, 10.772], [0.012, 7.313, 8.6], [5.95, 8.423, 5.152], [5.747, 9.278, 8.218], [7.646, 2.05, 9.719], [4.386, 2.679, 12.178], [7.364, 8.308, 5.996], [6.852, 0.128, 11.525], [2.105, 6.207, 7.567], [0.933, 3.164, 10.809], [8.967, 1.576, 5.73], [10.078, 1.737, 12.844], [4.511, 8.769, 7.273], [5.378, 8.818, 9.673], [7.072, 8.589, 7.579], [4.584, 9.181, 5.679], [8.529, 2.798, 10.87], [1.66, 10.116, 12.344], [1.116, 0.447, 8.029], [5.289, 0.485, 11.282], [8.209, 4.13, 6.42], [3.106, 8.949, 5.001], [7.251, 6.642, 12.968], [0.832, 4.943, 12.605], [7.671, 0.458, 10.16], [7.095, 9.153, 12.086], [8.014, 2.541, 6.652], [8.266, 6.064, 8.321], [0.534, 8.939, 12.946], [0.682, 6.831, 7.196], [0.907, 7.991, 6.117], [0.387, 8.417, 11.357], [7.095, 7.585, 11.645], [1.533, 2.036, 8.014], [8.691, 2.318, 12.419], [8.243, 2.182, 8.224], [1.773, 5.532, 10.177], [2.145, 10.183, 7.036], [6.48, 2.259, 6.244], [1.648, 9.358, 10.823], [10.131, 0.107, 7.466], [10.202, 5.732, 6.54], [7.399, 1.241, 12.644], [7.892, 6.78, 5.827], [8.597, 5.654, 6.771], [3.987, 2.076, 7.054], [8.492, 9.428, 5.589], [9.777, 5.402, 10.417], [0.634, 4.714, 10.988], [3.96, 6.452, 9.343], [6.115, 2.596, 9.95], [5.31, 1.259, 6.685], [0.48, 10.253, 5.03], [3.581, 1.942, 9.699], [3.064, 2.584, 8.252], [1.324, 10.304, 9.548], [3.725, 6.038, 12.764], [2.675, 5.5, 8.887], [4.366, 7.68, 10.279], [8.957, 4.116, 14.837], [1.39, 3.178, 17.138], [6.457, 2.776, 18.213], [1.921, 9.265, 22.185], [6.804, 0.171, 20.185], [7.254, 9.238, 18.975], [4.889, 0.435, 15.105], [8.92, 9.265, 22.184], [3.576, 9.348, 18.654], [2.183, 6.584, 19.887], [3.672, 8.938, 23.998], [7.641, 1.176, 15.551], [9.202, 3.196, 18.31], [0.366, 0.076, 20.196], [1.917, 1.292, 21.984], [0.287, 4.224, 18.704], [0.117, 5.672, 20.25], [2.011, 0.46, 18.121], [5.42, 4.013, 22.184], [3.725, 5.35, 20.409], [8.921, 4.016, 22.187], [5.483, 6.25, 19.765], [3.416, 9.401, 16.594], [3.67, 1.246, 23.938], [0.169, 6.498, 23.949], [3.672, 10.377, 22.467], [9.767, 5.974, 17.855], [7.171, 6.496, 23.943], [1.922, 4.016, 22.182], [9.193, 8.373, 19.174], [7.322, 8.883, 15.553], [3.685, 0.063, 20.323], [5.268, 1.622, 19.726], [0.173, 3.687, 23.997], [10.168, 8.758, 16.508], [5.42, 7.792, 23.574], [0.17, 10.379, 22.468], [0.112, 9.71, 18.46], [7.169, 3.687, 23.999], [6.958, 7.683, 20.168], [0.17, 8.94, 23.997], [8.918, 1.293, 21.987], [0.77, 2.98, 20.063], [3.0, 4.508, 16.659], [7.145, 5.148, 20.402], [3.637, 2.643, 19.704], [10.383, 6.794, 16.199], [8.634, 6.447, 19.722], [8.92, 7.793, 23.575], [8.922, 6.544, 21.99], [3.672, 6.496, 23.946], [5.42, 2.541, 23.573], [5.418, 1.292, 21.988], [0.17, 1.246, 23.94], [1.99, 1.519, 19.965], [7.169, 8.938, 23.998], [9.312, 5.677, 14.943], [5.418, 6.54, 21.99], [1.624, 8.345, 18.83], [8.921, 2.541, 23.573], [1.92, 7.794, 23.578], [3.951, 7.687, 19.688], [7.084, 6.123, 18.154], [0.171, 5.131, 22.475], [5.422, 9.263, 22.182], [3.671, 5.13, 22.473], [7.171, 1.245, 23.945], [8.878, 10.027, 15.466], [7.171, 5.128, 22.472], [1.919, 6.544, 21.993], [1.921, 2.541, 23.57], [7.172, 10.379, 22.471], [3.67, 3.687, 23.998], [8.487, 10.472, 17.872], [2.014, 5.334, 18.337], [5.435, 6.275, 13.71], [3.428, 0.966, 16.506], [8.23, 3.546, 13.467], [5.369, 9.101, 15.893], [1.872, 1.447, 15.217], [7.881, 3.722, 16.034], [5.748, 2.431, 14.3], [5.706, 4.784, 15.056], [6.366, 4.623, 17.084], [1.719, 6.124, 15.872], [4.162, 2.832, 16.368], [5.615, 8.719, 17.902], [9.796, 9.574, 13.749], [10.158, 1.093, 16.576], [2.703, 4.178, 14.622], [4.678, 7.563, 14.937], [10.323, 3.257, 15.088], [1.771, 2.381, 12.749], [2.077, 5.932, 13.819], [8.14, 1.929, 17.349], [4.617, 5.264, 17.765]]}, "structure_after_r2SCAN": {"cell_angstrom": [10.5, 10.5, 29.0], "elements": "Si O O O O Si Si O O O Si O Si O O Si Si O Si Si O O O O O O O Si O O Si O O O O O O O Si O Si Si O O Si O Si O O O O Si O O O O Si O O O Si O O Si O O Si O O Si Si Si O O O O Hf O O Hf Hf O O O O O Hf O O O O O Hf O O O Hf O O O O O O Hf O O Hf Hf Hf O O O O O Hf O O Hf Hf Hf O O Hf O O Hf O O O O Hf Hf O O Hf O Hf O Hf Hf O Hf Hf O O O Sn Sn O Sn O O Nd O Sn O O O O O O O O Nd Sn Sn O", "tags": "11111010010010001101010101001101001111001001101010010010000111100101101111211121121112111212112221221111212212122111111222222121212211222212222211111111111111111111111", "positions_angstrom": [[0.576, 2.165, 15.764], [5.507, 7.141, 11.33], [3.038, 8.5, 10.651], [1.003, 7.648, 13.749], [4.641, 0.513, 17.759], [1.683, 9.349, 5.724], [9.252, 6.614, 9.477], [3.358, 4.165, 8.32], [4.925, 0.256, 5.481], [8.231, 7.439, 10.46], [9.61, 0.079, 5.908], [5.833, 0.377, 7.948], [4.816, 1.96, 10.751], [0.012, 7.313, 8.6], [5.95, 8.423, 5.152], [5.747, 9.278, 8.218], [7.643, 1.997, 9.697], [4.372, 2.648, 12.146], [7.364, 8.308, 5.996], [6.843, 0.078, 11.479], [2.105, 6.207, 7.567], [0.963, 3.128, 10.668], [8.967, 1.576, 5.73], [10.113, 1.704, 12.8], [4.511, 8.769, 7.273], [5.398, 8.8, 9.669], [7.072, 8.589, 7.579], [4.584, 9.181, 5.679], [8.59, 2.716, 10.794], [1.628, 10.054, 12.29], [1.116, 0.447, 8.029], [5.283, 0.455, 11.254], [8.209, 4.13, 6.42], [3.106, 8.949, 5.001], [7.24, 6.548, 12.89], [0.765, 4.85, 12.506], [7.642, 0.396, 10.1], [7.066, 9.112, 12.062], [8.014, 2.541, 6.652], [8.266, 6.064, 8.321], [0.482, 8.888, 12.825], [0.682, 6.831, 7.196], [0.907, 7.991, 6.117], [0.394, 8.355, 11.239], [7.113, 7.549, 11.618], [1.533, 2.036, 8.014], [8.727, 2.26, 12.346], [8.243, 2.182, 8.224], [1.753, 5.545, 10.158], [2.145, 10.183, 7.036], [6.48, 2.259, 6.244], [1.651, 9.327, 10.773], [10.131, 0.107, 7.466], [10.202, 5.732, 6.54], [7.425, 1.191, 12.568], [7.892, 6.78, 5.827], [8.597, 5.654, 6.771], [3.987, 2.076, 7.054], [8.492, 9.428, 5.589], [9.753, 5.35, 10.345], [0.609, 4.654, 10.887], [3.974, 6.435, 9.319], [6.127, 2.571, 9.958], [5.31, 1.259, 6.685], [0.48, 10.253, 5.03], [3.592, 1.916, 9.676], [3.064, 2.584, 8.252], [1.331, 10.297, 9.526], [3.654, 5.922, 12.519], [2.675, 5.5, 8.887], [4.369, 7.665, 10.252], [8.908, 4.135, 14.646], [1.344, 3.056, 16.916], [6.35, 2.71, 17.924], [1.805, 9.168, 21.863], [6.679, 0.068, 19.839], [7.128, 9.133, 18.641], [4.778, 0.363, 14.794], [8.804, 9.168, 21.862], [3.451, 9.26, 18.331], [2.082, 6.51, 19.597], [3.556, 8.842, 23.676], [7.517, 1.155, 15.329], [9.078, 3.19, 18.036], [0.263, -0.022, 19.903], [1.801, 1.196, 21.662], [0.206, 4.155, 18.426], [0.017, 5.584, 19.954], [1.893, 0.37, 17.809], [5.304, 3.917, 21.862], [3.62, 5.283, 20.096], [8.805, 3.92, 21.865], [5.373, 6.205, 19.483], [3.279, 9.315, 16.259], [3.554, 1.149, 23.616], [0.054, 6.402, 23.626], [3.556, 10.281, 22.145], [9.732, 5.928, 17.558], [7.055, 6.4, 23.621], [1.806, 3.92, 21.86], [9.079, 8.298, 18.869], [7.184, 8.859, 15.289], [3.567, -0.026, 19.994], [5.147, 1.526, 19.422], [0.057, 3.59, 23.675], [10.044, 8.72, 16.235], [5.304, 7.696, 23.252], [0.054, 10.283, 22.146], [0.009, 9.618, 18.18], [7.053, 3.59, 23.677], [6.858, 7.63, 19.885], [0.054, 8.844, 23.675], [8.802, 1.196, 21.665], [0.631, 2.881, 19.77], [2.947, 4.401, 16.434], [7.026, 5.077, 20.064], [3.52, 2.551, 19.376], [10.381, 6.777, 15.943], [8.539, 6.386, 19.423], [8.804, 7.696, 23.252], [8.806, 6.448, 21.668], [3.556, 6.4, 23.624], [5.304, 2.445, 23.251], [5.302, 1.195, 21.665], [0.054, 1.15, 23.618], [1.872, 1.44, 19.654], [7.053, 8.842, 23.676], [9.267, 5.693, 14.712], [5.302, 6.443, 21.668], [1.506, 8.243, 18.49], [8.805, 2.445, 23.251], [1.804, 7.697, 23.256], [3.828, 7.623, 19.388], [7.023, 6.137, 17.831], [0.055, 5.035, 22.153], [5.306, 9.167, 21.86], [3.556, 5.034, 22.15], [7.055, 1.149, 23.622], [8.746, 9.986, 15.228], [7.055, 5.032, 22.15], [1.803, 6.448, 21.671], [1.805, 2.445, 23.248], [7.056, 10.283, 22.148], [3.554, 3.591, 23.676], [8.371, 10.406, 17.573], [1.944, 5.236, 18.066], [5.368, 6.154, 13.474], [3.316, 0.876, 16.193], [8.208, 3.532, 13.286], [5.227, 9.036, 15.586], [1.748, 1.388, 14.943], [7.805, 3.706, 15.794], [5.75, 2.363, 14.184], [5.593, 4.708, 14.852], [6.322, 4.583, 16.861], [1.724, 6.05, 15.665], [4.086, 2.721, 16.066], [5.47, 8.61, 17.584], [9.683, 9.492, 13.527], [10.032, 1.066, 16.304], [2.617, 4.084, 14.386], [4.573, 7.513, 14.588], [10.275, 3.304, 14.931], [1.802, 2.455, 12.67], [2.048, 5.883, 13.639], [8.051, 1.871, 17.123], [4.558, 5.178, 17.517]]}, "notes_on_the_results": {"known_limit": "Where our DFT code holds a lanthanide's 4f shell in the core, it uses pslibrary's PAW files with an added f projector. That projector was set by agreement with VASP, so a repeat in VASP isn't wholly independent. "}, "run_times": ["melt and quench of 2 cells with the learned potential PET-MAD, 64 runs (167 atoms): 2,183 to 5,127 s each on 4 vCPUs (AMD EPYC, Intel Xeon).", "r²SCAN relaxation in our DFT code, 128 runs (167 atoms): 126 to 1,354 s each on 16 vCPUs (AMD EPYC, Intel Xeon).", "HSE06 single point in our DFT code, 3 runs (167 atoms): 932 to 1,155 s each on 16 vCPUs (Intel Xeon)."]}